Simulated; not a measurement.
{"formula": "Li2PuAu2Sb2", "space_group": "R-3m", "property": "magnetic ground state among collinear orders", "method": {"name": "r²SCAN", "program": "dft", "known_error": "On compounds of Ce, Yb and the actinides in our tests, it told rightly whether a magnet has a net moment or is an antiferromagnet in 29 of 41, and gave moments to 30 of 43 that have no magnetic order."}, "notes": ["The moments are spins alone, and a site's is that within a sphere whose radius is about 0.4 of its atom's shortest bond.", "The values with spin–orbit coupling rest on a further run, with no atom moved and the spins started along c. All the others leave it out. A small change in an actinide's spin doesn't show that the coupling matters little.", "A partly filled 5f shell has several states in r²SCAN, and a calculation can end in one that is up to 0.1 eV per atom above the lowest, with another gap and another ranking of the magnetic orders. In our tests, r²SCAN's volumes for metals with moments on plutonium ran from 6% too small to 10% too large.", "The moments on plutonium are the spins alone, without the orbital moment, which opposes the spin and is usually as large or larger. The real moments on plutonium, and their order, may be quite different, and in many such metals they vanish. With five 5f electrons plutonium's real moment is about 1 μB at most, and with six it is zero, so a larger spin here doesn't mean a larger real moment.", "DFT can miss strong correlation in the 5f bands of plutonium, so the real states at the Fermi level may be quite different.", "r²SCAN can give a metal moments that are too large, or that the real one lacks, and can choose the wrong order."], "caution": "Some of these results are doubtful; see the notes after them.", "values": {"magnetic_order": "antiferromagnetic", "kind_of_order_is_decided_in_this_method": true, "net_moment_μB_per_formula_unit": 0.0, "site_moments_μB": {"Pu": [5.18, -5.18]}, "with_spin_orbit": {"sizes_of_spin_moments_μB": {"Pu": 4.95}}, "without_it_on_the_same_k_points": {"sizes_of_spin_moments_μB": {"Pu": 5.18}}, "list_of_orders": [{"order": "the ground state's order (spins opposed in 2/3 of the Pu–Pu pairs at 4.53 Å and 2/3 at 8.66 Å)", "energy_meV_per_magnetic_atom": -22}, {"order": "spins opposed in 2/3 of the Pu–Pu pairs at 4.53 Å and 1/3 at 8.66 Å", "energy_meV_per_magnetic_atom": -18.6}, {"order": "parallel spins", "energy_meV_per_magnetic_atom": 0}, {"order": "spins opposed in none of the Pu–Pu pairs at 4.53 Å and all at 8.66 Å", "energy_meV_per_magnetic_atom": 38}]}, "structure": {"cell": {"a": 4.536, "c": 24.715}, "sites": [["Li", "6c", 0, 0, 0.1434], ["Pu", "3a", 0, 0, 0], ["Au", "6c", 0, 0, 0.4418], ["Sb", "6c", 0, 0, 0.2598]], "relaxed_in": "r²SCAN", "starting_structure": "a calculated one from the Alexandria database"}, "ground_state": {"method": "r²SCAN", "program": "dft", "energy_above_hull_meV_per_atom": 0}, "notes_on_the_results": {"notes": ["By their coarse meshes of k-points, the list's energies can be several meV off.", "Spins are opposed in 2/3 of the Pu–Pu pairs at 4.54 Å. The spins form alternating (012) layers, 3.7 Å apart.", "This is the lowest state found from four collinear starts. The list's distances and energies, per Pu, are from rougher runs with fewer k-points, on the structure relaxed from parallel spins. With the two compared states relaxed and with the full k-points, this state lies 14.3 meV per Pu below parallel spins.", "Spin–orbit coupling takes the ground state's density of states at the Fermi level from 0.52 to 0.39 per eV per atom."]}}